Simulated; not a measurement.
{"fragment": "CH3CH(CH3)O", "formula": "C3H7O", "face": "Ir(111)", "about": "Part of a network of reactions for the thermal atomic layer deposition of Ir on itself. The slab was cut from the crystal at rev-vdW-DF2's lattice (a = 3.859 Å), and is 11.1 Å thick, with its lowest 67% of atoms held. In rev-vdW-DF2's tests of this slab with Cl, CO and an adatom, a finer k-mesh than the energies' moved an energy of adsorption by up to 0.02 eV (1.0%), a wider cell (where the site was the same) by 0.05 eV (2.3%), and more held layers by 0.06 eV (2.9%), where the percentages are of those energies' mean size.", "method": "Plane-wave PAW DFT. rev-vdW-DF2 made the structures and vibrations, from starts that learned potentials proposed, and r²SCAN+rVV10, optB88-vdW and RPBE are single points on those structures. optB88-vdW is close kin to rev-vdW-DF2, so their agreement shows little, and RPBE has no dispersion, so it binds large fragments too weakly. A star marks what is adsorbed. Each fragment is alone in its cell on a clean face, where a film that grows is crowded and rough. Energies are electronic, with no zero-point energy unless they say so. The slab is Ir96, with its lowest 64 atoms held, in a cell of 1.03 nm² by 30 Å, with a dipole correction. Its k-mesh is 2×2 shifted for structures and 3×3 shifted for energies, which are extrapolated from a Gaussian smearing of 0.2 eV. Each energy had a search for lower electronic states. rev-vdW-DF2's also tested for a magnet, and the other methods have spin only where it found one. Free molecules and solids were relaxed in rev-vdW-DF2 too, in cells and meshes of their own, and each method has one cutoff for them and the slab. Atoms count as bonded within 1.22 times the sum of their covalent radii plus 0.1 Å, and hollows of different stacking aren't told apart. Wavenumbers are with the slab held still, so by the reduced mass the stretch of a bond to one of its atoms is too low, by up to about half where that atom is much the lighter.", "search": "The learned potential PET-MAD relaxed 112 starts, which were made by docking it at random sites. It then tried 64 changes to the lowest. Another learned potential relaxed 144 more starts. DFT relaxed 5 of the proposed structures.", "known_errors": ["Against 9 binding energies of H, O and small molecules on Ru, Rh and Ir, derived from measurements, the mean absolute error was 0.33 eV (29% of the mean size) in rev-vdW-DF2, 0.49 (43%) in r²SCAN+rVV10, 0.33 (29%) in optB88-vdW and 0.29 (25%) in RPBE. In rev-vdW-DF2, all of them were too strong. RPBE's error is mostly that of NH₃ and two alkanes, which it binds too weakly or not at all. In rev-vdW-DF2, 7 differences between them of over 0.2 eV (0.61 on average) were 25% off, and 100% had the right sign. So rev-vdW-DF2 missed our pass mark (0.2 eV and 25%, with differences under 50% off and 85% right in sign). Trends between faces are barely tested. No measured case had a halogen, a precursor or a large ligand, or was on Mo or a compound.", "A random 75 early fragments were searched again, about three times as hard and from another seed. In rev-vdW-DF2 that found a state over 0.1 eV lower (3% of a mean formation energy) in 6 of them, by at most 0.8 eV. The larger ones among them had had about 50 to 65 starts on PET-MAD, where later ones have 112."], "first_starts_that_became_something_else_on_PET-MAD": {"CH3C(CH3)O* + H*": 8, "CH3CHO* + CH3*": 1}, "formation_energy_eV": {"reaction": "3 CH4(g) + H2O(g) → CH3CH(CH3)O* + 3.5 H2(g)", "rev-vdW-DF2": 1.82, "r²SCAN+rVV10": 1.86, "optB88-vdW": 1.73, "RPBE": 3.33, "range": "1.60 eV, 73% of their mean size (0.13 eV without RPBE)", "signs": "agree"}, "in_rev-vdW-DF2": {"bonded": "O to 3 Ir", "bonds_to_the_slab_Å": {"O11–Ir(s)": [2.17, 2.18, 2.19]}, "own_bonds_Å": {"C1–C5": 1.51, "C5–C7": 1.51, "C5–O11": 1.47}, "bader_charge_e": -0.37, "bader_charges_e": {"C1": 0.02, "C5": 0.41, "C7": 0.02, "O11": -0.94}, "work_function_eV": {"clean": 5.75, "with_it": 4.81}, "d_band_centre_of_the_bonded_atoms_when_clean_eV": -2.13, "largest_move_of_a_slab_atom_Å": 0.06, "wavenumbers_cm-1": "31 48 68 187 201 223 239 302 385 492 519 771 873 909 916 1063 1119 1148 1284 1310 1348 1363 1420 1422 1432 1446 2928 2933 2937 3005 3009 3015 3019", "poses_and_their_eV_above_it_on_the_structures_mesh": [["O to 3 Ir", 0.0], ["O to 2 Ir", 0.09], ["H to 1 Ir; O to 1 Ir", 0.15], ["O to 1 Ir", 0.16]], "structure_Å": "C1 0.00 0.00 3.44; H2 -0.01 -1.02 3.03; H3 0.94 0.50 3.14; H4 -0.03 -0.07 4.54; C5 -1.20 0.79 2.95; H6 -2.14 0.26 3.19; C7 -1.24 2.22 3.44; H8 -0.32 2.75 3.14; H9 -2.10 2.76 3.02; H10 -1.31 2.24 4.53; O11 -1.17 0.80 1.48; Ir(s) -1.15 -0.82 0.02; Ir(s) -2.56 1.62 0.03; Ir(s) 0.26 1.62 0.03"}, "run_times": ["a search for a fragment's poses with the learned potential PET-MAD (107 atoms): 661 s on 16 vCPUs (AMD EPYC).", "relaxations with a learned potential, and not DFT (107 atoms): 24 s on one shared H100.", "rev-vdW-DF2 relaxation of a slab, 6 runs (96 to 107 atoms): 58 to 548 s each on 16 vCPUs (AMD EPYC).", "rev-vdW-DF2 single point on a slab, with a search for lower electronic states, 4 runs (96 to 107 atoms): 37 to 991 s each on 16 vCPUs (AMD EPYC).", "r²SCAN+rVV10 single point on a slab, with a search for lower electronic states, 2 runs (96 to 107 atoms): 276 to 539 s each on 16 vCPUs (AMD EPYC).", "optB88-vdW single point on a slab, with a search for lower electronic states, 2 runs (96 to 107 atoms): 70 to 152 s each on 16 vCPUs (AMD EPYC).", "RPBE single point on a slab, with a search for lower electronic states, 2 runs (96 to 107 atoms): 52 to 110 s each on 16 vCPUs (AMD EPYC, Intel Xeon).", "rev-vdW-DF2 force constants of an adsorbate by finite differences in the DFT code, 2 runs (107 atoms): 1,068 to 1,579 s each on 16 vCPUs (AMD EPYC)."]}